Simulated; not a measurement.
{"formula": "La2PdZn4Si3", "space_group": "P-4m2", "property": "orbital make-up of the electronic states", "method": {"name": "r²SCAN, with Löwdin's projections of the states", "program": "our DFT code", "known_error": "In our tests on 61 crystals, our DFT code and VASP agreed within 0.05 eV on a centre and 1 point on a share nine times in ten, but another choice of orbitals often changes a share by 10 to 60% of itself, and typically moves a centre by 0.1 eV, or by 0.3 for an early metal's d and 0.7 for a metal's p."}, "notes": ["Our DFT code projects the states on free atoms' orbitals, made orthogonal by Löwdin's method, and our own script averages over energy, so counts and shares are approximate.", "A shell's centre is the mean energy of the middle 80% of its filled states, over all its element's atoms, and its marks are the means around their 10% and 90% points. Its count includes its share of the bonds, so a formally empty shell has one too.", "In our tests against measurement (in arXiv:1505.05245 and arXiv:2007.11150), r²SCAN put the d states of Zn and Cd 1.6 to 3.2 eV too high.", "Energies are from the Fermi level, and states are counted down to −12 eV, or −17 for La 5d, Zn 3d and Si 3p. A shell may have gaps between its marks, so its centre is a mean and needn't be a level. Weight in a distant band can pull a mark far out, and the centre too.", "Densities of states are of both spins, and are converged to about 5%, except beside narrow peaks and in dips. Those at the Fermi level are averaged over about 0.1 eV, so beside a steep edge they take in its tail.", "The rest of the states lies in shells that aren't named, such as most elements' outer s, or in no orbital, as between the atoms. Most metals' empty p shells aren't projected on, so their neighbours' counts and shares take in part of that weight.", "The d shell of La is wide enough to take in part of the neighbours' states, so its weight in the filled states and at the Fermi level can be too high.", "The f shell of La is empty in the free atom, so its count is mixed in from other states, and its weight in the filled states and at the Fermi level depends much on the projection."], "structure": {"cell": {"a": 4.226, "c": 10.437}, "sites": [["La", "2g", 0, 0.5, 0.2509], ["Pd", "1a", 0, 0, 0], ["Zn", "1c", 0.5, 0.5, 0.5], ["Zn", "1d", 0, 0, 0.5], ["Zn", "2g", 0, 0.5, 0.8696], ["Si", "1b", 0.5, 0.5, 0], ["Si", "2g", 0, 0.5, 0.6353]], "relaxed_in": "r²SCAN", "starting_structure": "a calculated one from the Alexandria database"}, "values": {"filled_shells": {"La 5d": {"electrons_per_atom": 2.5, "centre_eV": -2.76, "lower_mark_eV": -7.8, "upper_mark_eV": -0.3}, "La 4f": {"electrons_per_atom": 0.2, "centre_eV": -1.99, "lower_mark_eV": -5.7, "upper_mark_eV": -0.3}, "Pd 4d": {"electrons_per_atom": 9.4, "centre_eV": -3.04, "lower_mark_eV": -4.8, "upper_mark_eV": -1.7}, "Zn 3d": {"electrons_per_atom": 9.9, "centre_eV": -7.79, "lower_mark_eV": -8.3, "upper_mark_eV": -7.4}, "Si 3p": {"electrons_per_atom": 3.5, "centre_eV": -3.13, "lower_mark_eV": -6.5, "upper_mark_eV": -1.0}}, "states_at_the_fermi_level_per_eV_per_atom": 0.36, "mean_states_per_eV_per_atom_in_ranges_from_the_fermi_level": {"−1.5 to 0 eV": 0.36, "−0.3 to 0 eV": 0.47, "0 to 0.3 eV": 0.27, "0 to 1.5 eV": 0.4}, "shares_at_the_fermi_level_percent": {"La 5d": 44, "Si 3p": 19, "Pd 4d": 6, "La 4f": 4, "Zn 3d": 1, "the rest": 26}, "states_at_the_fermi_level_per_eV_per_atom_of_its_element": {"La 5d": 0.8, "La 4f": 0.071, "Pd 4d": 0.2, "Zn 3d": 0.012, "Si 3p": 0.23}}, "ground_state": {"method": "r²SCAN", "program": "our DFT code", "energy_above_hull_meV_per_atom": 91, "magnetic_order": "none"}, "notes_on_the_results": {"notes": ["Within 1.5 eV of the Fermi level the density of states, per eV and atom and averaged over about 0.1 eV, is highest (0.79) at the upper end of that range. Within 1.5 eV of the Fermi level it is lowest (0.15) at +0.75 eV."]}, "run_times": {"this_property": ["Our DFT code, r²SCAN single point with density of states (10 atoms, 324 k-points, 1,792-point k-mesh for the density of states): 41 s on 16 vCPUs (Intel Xeon)."]}}